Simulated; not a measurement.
{"formula": "Cs2PbCdO4", "space_group": "I-4", "property": "relaxed structure and formation energy", "method": {"name": "r²SCAN", "program": "dft", "known_error": "On oxides and halides in our tests, it missed measured formation enthalpies by 0.07 eV per atom and volumes by 1% on average. Its competing phases and elements may have used any of our builds. Put on one zero, their energies agreed within 0.13 meV per atom in nine of ten, but about one magnetic run in fifty ended in another state."}, "notes": ["A learned potential took the relaxation's first steps, and DFT finished it. No distortion of lower symmetry was looked for, except any that an order of spins or orbitals brings, so the crystal may be unstable against one.", "The values with spin–orbit coupling rest on a further run, with no atom moved. All the others leave it out. In our tests on four compounds of Pb, formation energies lay 0.12 eV per atom below measured enthalpies on average without the coupling, and 0.03 below with it.", "The hull is built from a list of measured and predicted phases of these elements, in the same method. Most of those were relaxed by a learned potential and then loosely by DFT, which in a few left the potential's cell as it was.", "Without spin–orbit coupling, which lowers free atoms of Tl, Pb, Bi and Po, the cohesive energy is too high.", "A label such as Cs1 counts that element's sites, in the structure's order.", "The formation energy is relative to bcc Cs, fcc Pb, hcp Cd and O₂ molecules.", "Our list of phases has no other structure of this formula, so none was compared.", "The gap of an oxide of Zn, Cd, In or tetravalent Sn in r²SCAN is often half the real one."], "values": {"formation_energy_eV_per_atom": -1.279, "energy_above_hull_meV_per_atom": 50, "cohesive_energy_eV_per_atom": 3.36, "band_gap_eV": 1.46, "gap_is_direct": true, "least_direct_gap_eV": 1.46, "density_g_per_cm3": 6.17, "volume_Å3_per_atom": 21.83, "magnetic_order": "none", "formation_energy_with_spin_orbit_eV_per_atom": -1.255, "band_gap_with_spin_orbit_eV": 1.47, "least_direct_gap_with_spin_orbit_eV": 1.47, "dimensions_of_bonding": 3, "is_polar": false, "nearest_neighbours_Å": {"Pb–O": 2.08, "Cd–O": 2.18, "Cs–O": 2.98}, "neighbours": {"Cs1": "8 O (4 at 3.10 and 4 at 3.54 Å)", "Cs2": "8 O (4 at 2.98 and 4 at 3.68 Å)", "Pb": "4 O at 2.08 Å [PbO₄ tetrahedron, angles 105 to 118°]", "Cd": "4 O at 2.18 Å [CdO₄ tetrahedron, angles 102 to 126°]", "O": "1 Pb at 2.08 Å, 1 Cd at 2.18 Å (Pb–O–Cd 129°) and 4 Cs (2 at 2.98 to 3.10 and 2 at 3.54 to 3.68 Å)"}, "shortest_distances_of_other_pairs_Å": {"Cs–Cs": 3.85, "Cs–Pb": 3.85, "Cs–Cd": 3.85, "Pb–Cd": 3.85}, "lowest_mixture_of_other_formulas": [{"formula": "Cs2PbO3", "space_group": "Cmcm", "share_of_atoms": 0.75, "formation_energy_eV_per_atom": -1.354, "structure_is_from": "the Materials Project"}, {"formula": "CdO", "space_group": "Fm-3m", "share_of_atoms": 0.25, "formation_energy_eV_per_atom": -1.257, "structure_is_from": "the Materials Project"}], "energy_above_that_mixture_meV_per_atom": 50}, "structure": {"cell": {"a": 6.514, "c": 8.231}, "sites": [["Cs", "2a", 0, 0, 0], ["Cs", "2c", 0, 0.5, 0.25], ["Pb", "2b", 0, 0, 0.5], ["Cd", "2d", 0, 0.5, 0.75], ["O", "8g", 0.1396, 0.2361, 0.6292]], "relaxed_in": "r²SCAN", "before_relaxation": {"source": "a calculated one from the Alexandria database", "space_group": "I-4", "cell": {"a": 6.563, "c": 8.531}, "sites": [["Cs", "2a", 0, 0, 0], ["Cs", "2c", 0, 0.5, 0.25], ["Pb", "2b", 0, 0, 0.5], ["Cd", "2d", 0, 0.5, 0.75], ["O", "8g", 0.1412, 0.236, 0.6284]]}}, "notes_on_the_results": {"notes": ["Through its 4 O, Pb shares corners with 4 Cd. Through its 4 O, Cd shares corners with 4 Pb. That count leaves out Cs.", "No moments survive from a start with parallel spins.", "The band gap is direct, at Γ."]}, "run_times": {"relaxation_and_ground_state": ["The learned potential PET-MAD, first guess at the structure, which DFT may not use (8 atoms): 12 s on 4 vCPUs (Intel Xeon).", "r²SCAN single point, 3 runs (8 atoms): from 6 s (45 k-points) to 13 s (6×6×6 k-mesh) on 4 vCPUs (Intel Xeon), summing to 28 s.", "r²SCAN relaxation (8 atoms, 4×4×4 k-mesh, 5 steps): 12 s on 4 vCPUs (Intel Xeon).", "r²SCAN single point with band energies, 2 runs (8 atoms, 4×4×4 k-mesh): 6 s (bands at 3 k-points) and 26 s (bands at 75 k-points) on 4 vCPUs (Intel Xeon).", "r²SCAN+SOC single point with band energies (8 atoms, 45 k-points, bands at 9 k-points): 13 s on 4 vCPUs (Intel Xeon).", "Together these used 6.5 vCPU-minutes."]}}